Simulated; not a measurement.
{"formula": "Na2NiAlF7", "space_group": "Imma", "property": "magnetic ground state among collinear orders", "method": {"name": "r²SCAN+U (U = 2.4 eV on Ni)", "program": "dft", "known_error": "On oxides and halides with a U in our tests, it told rightly whether a magnet has a net moment or is an antiferromagnet in 158 of 184, missed measured ordered moments by 0.3 μB on average, and gave an order to 10 of 11 that really have none. Its competing phases and elements may have used one too. Put on one zero, their energies agreed within 0.13 meV per atom in nine of ten, but about one magnetic run in fifty ended in another state."}, "notes": ["The moments are spins alone, and a site's is that within a sphere whose radius is about 0.4 of its atom's shortest bond.", "In our tests on five chlorides and bromides, the gap in r²SCAN with a U was up to 1.5 eV too narrow. We have tested no fluoride, whose gap may be several eV too narrow."], "caution": "Some of these results are doubtful; see the notes after them.", "structure": {"cell": {"a": 7.029, "b": 10.033, "c": 7.324}, "sites": [["Na", "4a", 0, 0, 0], ["Na", "4c", 0.25, 0.25, 0.25], ["Ni", "4d", 0.25, 0.25, 0.75], ["Al", "4b", 0, 0, 0.5], ["F", "4e", 0, 0.25, 0.8735], ["F", "8h", 0, 0.084, 0.2781], ["F", "16j", 0.187, 0.1124, 0.5651]], "relaxed_in": "r²SCAN+U (U = 2.4 eV on Ni)", "starting_structure": "a calculated one from the Materials Project"}, "values": {"magnetic_order": "antiferromagnetic", "kind_of_order_is_decided_in_this_method": true, "net_moment_μB_per_formula_unit": 0.0, "site_moments_μB": {"Ni": [1.75, -1.75]}, "list_of_orders": [{"order": "the ground state's order (spins opposed in all of the Ni–Ni pairs at 3.51 Å, all at 6.21 Å and none at 7.32 Å)", "energy_meV_per_magnetic_atom": -3.7}, {"order": "spins opposed in all of the Ni–Ni pairs at 3.51 Å, half at 6.21 Å and all at 7.32 Å", "energy_meV_per_magnetic_atom": -3.4}, {"order": "spins opposed in all of the Ni–Ni pairs at 3.51 Å, none at 6.21 Å and none at 7.32 Å", "energy_meV_per_magnetic_atom": -3.0}, {"order": "spins opposed in half of the Ni–Ni pairs at 3.51 Å, half at 6.21 Å and all at 7.32 Å", "energy_meV_per_magnetic_atom": -1.9}, {"order": "parallel spins", "energy_meV_per_magnetic_atom": 0}]}, "measured": ["Measured: saturation moment per atom 0.00755 μB (spontaneous moment, extrapolated to 0 K, magnetisation).", "Measured: saturation moment per atom 0.0136 μB (spontaneous moment, extrapolated to 0 K, magnetisation)."], "ground_state": {"method": "r²SCAN+U", "program": "dft", "energy_above_hull_meV_per_atom": 4}, "notes_on_the_results": {"notes": ["By their coarse meshes of k-points, the list's energies can be several meV off.", "Spins are opposed in all of the Ni–Ni pairs at 3.51 Å. The spins form alternating (110) layers, 2.9 Å apart.", "This is the lowest state found from nine collinear starts. The list's distances and energies, per Ni, are from rougher runs with fewer k-points, on the structure relaxed from parallel spins. With the full k-points, and relaxed only where that promised a gain, this state lies 3.7 meV per Ni below parallel spins. Relaxing this order promised next to no gain, so its structure is the one to which the parallel start relaxed. The list leaves out further states, from −1.9 up."]}}